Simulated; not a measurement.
{"formula": "InNbO4", "space_group": "Pnc2", "property": "effective masses", "method": {"name": "r²SCAN without spin–orbit coupling or phonons, as the bare bands' conductivity masses, averaged over each edge's carriers at 300 K", "program": "The DFT code and BoltzTraP2 26.3.1"}, "notes": ["A carrier's mass is the harmonic mean over directions.", "The distance to the next band is the least at one k-point, among the states within 0.1 eV of the edge.", "Spin–orbit coupling on its heavy atoms can change the masses markedly.", "Coordinates of k are in the reciprocal axes of the conventional cell.", "The remaining notes are on the crystal's structure and ground state.", "In a wide-gap oxide of Ti, V, Nb, Ta, Mo or W, the gap in r²SCAN is typically 0 to 15% below the measured edge of absorption, by our tests."], "caution": "Some of these results are doubtful; see the notes after them.", "values": {"electron_mass_mₑ": 3.1, "electron_masses_by_direction_mₑ": {"along b": 2.1, "along c": 3.6, "along a": 4.9}, "electron_density_of_states_mass_mₑ": 9.9, "effective_density_of_conduction_states_at_300_K_per_cm3": 7.8e+20, "conduction_bottom_at": "near k = (0.18, 0.24, 0)", "distance_to_the_next_conduction_band_eV": 0.02, "hole_mass_mₑ": 2.2, "hole_masses_by_direction_mₑ": {"along c": 1.3, "along a": 1.9, "along b": 11}, "hole_density_of_states_mass_mₑ": 4.9, "effective_density_of_valence_states_at_300_K_per_cm3": 2.7e+20, "valence_top_at": "near k = (0.23, 0, 0)", "distance_to_the_next_valence_band_eV": 0.15}, "structure": {"cell": {"a": 5.2, "b": 4.831, "c": 5.808}, "sites": [["In", "2a", 0, 0, 0], ["Nb", "2b", 0.5, 0, 0.3729], ["O", "4c", 0.1947, 0.2097, 0.2873], ["O", "4c", 0.3434, 0.7424, 0.5695]], "relaxed_in": "r²SCAN", "starting_structure": "a guess, made by putting other elements into a known structure and scaling its cell"}, "ground_state": {"method": "r²SCAN", "program": "dft", "energy_above_hull_meV_per_atom": 24, "magnetic_order": "none"}, "notes_on_the_results": {"notes": ["HSE06 puts the conduction bottom near k = (0, 0.21, 0), so the electrons' masses may differ from these.", "The remaining notes are on the crystal's structure and ground state.", "The crystal lies 24 meV per atom above another structure of this formula, a measured one (COD 1524100) in space group P2/c."], "on_the_method": {"known_error": "We have no test on bands as narrow as its electrons', whose masses depend strongly on the functional, and whose real carriers often hop as small polarons, while in our tests the holes' masses of nine semiconductors were 13% off HSE06's."}}, "run_times": {"this_property": ["r²SCAN single point with band energies, 3 runs (12 atoms, 72 k-points): from 7 s (bands at 1 k-point) to 12 s (bands at 75 k-points) on 4 vCPUs (AMD EPYC), summing to 28 s.", "r²SCAN single point with band energies, 4 runs (12 atoms, 72 k-points): from 11 s (bands at 281 k-points) to 16 s (bands at 320 k-points) on 16 vCPUs, summing to 50 s.", "BoltzTraP2, band interpolation and Boltzmann transport (12 atoms, 8 bands, 600 irreducible k-points): 28 s on 4 vCPUs (Intel Xeon).", "Together these used 17 vCPU-minutes."]}}